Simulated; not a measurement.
{"formula": "Ca2PbI6", "space_group": "R-3m", "property": "orbital make-up of the electronic states", "method": {"name": "r²SCAN+rVV10, with Löwdin's projections of the states", "program": "our DFT code", "known_error": "In our tests on 61 crystals, our DFT code and VASP agreed within 0.05 eV on a centre and 1 point on a share nine times in ten, but another choice of orbitals often changes a share by 10 to 60% of itself, and typically moves a centre by 0.1 eV, or by 0.3 for an early metal's d and 0.7 for a metal's p."}, "notes": ["Our DFT code projects the states on free atoms' orbitals, made orthogonal by Löwdin's method, and our own script averages over energy, so counts and shares are approximate.", "A shell's centre is the mean energy of the middle 80% of its filled states, over all its element's atoms, and its marks are the means around their 10% and 90% points. Its count includes its share of the bonds, so a formally empty shell has one too.", "Energies are from the valence-band top, and states are counted down to −17 eV. A shell may have gaps between its marks, so its centre is a mean and needn't be a level. Weight in a distant band can pull a mark far out, and the centre too.", "The shares of the highest filled and the lowest empty state are means over any states that are degenerate with them. Those within 0.3 eV can differ, since a flatter band nearby can outweigh that state.", "The rest of the states lies in shells that aren't named, such as most elements' outer s, or in no orbital, as between the atoms. Most metals' empty p shells aren't projected on, so their neighbours' counts and shares take in part of that weight.", "The empty d shell of Ca is projected on for the shares, and not for the counts.", "The d shell of Ca is wide enough to take in part of the neighbours' states, so its weight in the filled states can be too high.", "These states are calculated without spin–orbit coupling, which would split I 5p and Pb 6p.", "The remaining notes are on the crystal's structure and ground state.", "Without spin–orbit coupling, the gap in r²SCAN+rVV10 of a halide of Tl or Pb is typically about 10% too narrow.", "With spin–orbit coupling a gap in r²SCAN+rVV10 is usually too narrow, so it needn't be nearer the real one than the gap without."], "structure": {"cell": {"a": 4.496, "c": 63.198}, "sites": [["Ca", "6c", 0, 0, 0.4451], ["Pb", "3a", 0, 0, 0], ["I", "6c", 0, 0, 0.0839], ["I", "6c", 0, 0, 0.1937], ["I", "6c", 0, 0, 0.303]], "relaxed_in": "r²SCAN+rVV10", "starting_structure": "a calculated one, made by putting other elements into a structure from the Materials Project or the Crystallography Open Database and relaxing it with the learned potential PET-OMat"}, "values": {"filled_shells": {"Pb 6s": {"electrons_per_atom": 2.0, "centre_eV": -6.75, "lower_mark_eV": -8.4, "upper_mark_eV": -1.1}, "Pb 6p": {"electrons_per_atom": 1.6, "centre_eV": null, "lower_mark_eV": null, "upper_mark_eV": -1.4}, "I 5p": {"electrons_per_atom": 5.5, "centre_eV": -1.57, "lower_mark_eV": -2.7, "upper_mark_eV": -0.7}}, "shares_within_0.3_eV_of_the_valence_band_top_percent": {"I 5p": 84, "Pb 6s": 14, "Pb 6p": 1, "the rest": 1}, "shares_within_0.3_eV_of_the_conduction_band_bottom_percent": {"Pb 6p": 76, "I 5p": 9, "the rest": 15}, "shares_of_the_highest_filled_state_percent": {"I 5p": 85, "Pb 6s": 13, "the rest": 1}, "shares_of_the_lowest_empty_state_percent": {"Pb 6p": 77, "I 5p": 6, "the rest": 17}}, "ground_state": {"method": "r²SCAN+rVV10", "program": "our DFT code", "energy_above_hull_meV_per_atom": 1, "magnetic_order": "none"}, "notes_on_the_results": {"notes": ["Part of Pb 6p lies far down, among the s bands, which pull its lower mark down to −11.2 eV, and can pull its centre too, which comes out at −3.12 eV, so neither is given as a value."]}, "run_times": {"this_property": ["Our DFT code, r²SCAN+rVV10 single point with density of states, 2 runs (9 atoms, 7×7×7 k-mesh, 14×14×14 k-mesh for the density of states): 35 to 47 s each on 16 vCPUs (AMD EPYC).", "Of these, the runs added for the analysis of the shells (methods run: r²SCAN+rVV10) used 13 vCPU-minutes.", "Of these, the runs added for the analysis of the band edges (methods run: r²SCAN+rVV10) used 9.3 vCPU-minutes.", "A calculation may also rest on runs that weren't added for it."]}}